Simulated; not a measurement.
{"formula": "Bi4NbO8Br", "space_group": "Pbcn", "property": "point defect", "of": {"defect": "O vacancy", "site": ["O", "8d", 0.094, 0.4303, 0.8141]}, "method": {"name": "r²SCAN supercell at one k-point, searched from several starting structures in PBEsol, corrected for its size, and set against HSE06's band edges", "program": "VASP 6.6.1, with our DFT code for the band edges and the permittivity, and pydefect 0.10.1 for the correction", "known_error": "Seven anion vacancies' levels were 0.6 eV from measured ones on average; formation energies were 0.5 eV off for Schottky and Frenkel pairs, nearly all in halides, and a like calculation of neutral oxygen vacancies was 0.8 eV off."}, "notes": ["Only the nearest neighbours are listed, so longer bonds may be left out. In such a compound of Bi and Nb, HSE06's gap may be too wide as well as too narrow, and the levels' depths err with it. The edges' error also passes into the formation energies of charged states, and of those with a shallow or localised carrier.", "The remaining notes are on the crystal's structure and ground state.", "With spin–orbit coupling a gap in r²SCAN is usually too narrow, so it needn't be nearer the real one than the gap without."], "caution": "Some of these results are doubtful; see the notes after them.", "structure": {"cell": {"a": 5.52, "b": 5.577, "c": 29.411}, "sites": [["Bi", "8d", 0.0095, 0.4906, 0.0725], ["Bi", "8d", 0.0224, 0.0599, 0.8405], ["Nb", "4c", 0, 0.5049, 0.25], ["O", "8d", 0.094, 0.4303, 0.8141], ["O", "8d", 0.2426, 0.2538, 0.6096], ["O", "8d", 0.2481, 0.2035, 0.7357], ["O", "8d", 0.2498, 0.2444, 0.8918], ["Br", "4a", 0, 0, 0]], "relaxed_in": "r²SCAN", "starting_structure": "a calculated one from the Materials Project"}, "values": {"host_band_gap_eV": 2.79, "stable_charges": [2, 1, 0], "further_charges_may_be_stable": true, "transition_levels": [{"charges": "+2/+1", "above_valence_band_eV": 2.77, "below_conduction_band_eV": 0.02, "kind": "shallow donor"}, {"charges": "+1/0", "above_valence_band_eV": 2.79, "below_conduction_band_eV": 0.0, "kind": "shallow donor"}], "formation_energy_with_fermi_level_at_valence_band_top_eV": {"+2": -3.92, "+1": -1.14, "0": 1.65}, "formation_energy_with_fermi_level_in_mid_gap_eV": -1.13, "growth_for_these_energies": {"favours_the_defect": "most", "chemical_potentials_from_elements_at_0_K_eV": {"O": -2.29}, "in_equilibrium_with": ["elemental Bi", "solid BiNbO₄ from the Materials Project", "solid BiOBr from the Materials Project"]}, "opposite_growth": {"chemical_potentials_from_elements_at_0_K_eV": {"O": -1.1}, "in_equilibrium_with": ["O₂ gas at 1000 K and 1 bar"], "adds_to_formation_energy_eV": 1.19}}, "ground_state": {"method": "r²SCAN", "program": "our DFT code", "energy_above_hull_meV_per_atom": 0, "magnetic_order": "none"}, "notes_on_the_results": {"notes": ["By its imaginary polar vibration the perfect crystal would distort at 0 K, and these numbers are for the undistorted form.", "Charges from +2 to 0 were calculated, in a supercell of 224 atoms whose images lie 11.2 Å apart. There, at one mean-value k-point, away from Γ, VASP relaxed ten defect structures with PBEsol, and then, with r²SCAN, the best at each charge that the defect held. A relaxation stops, often at its first step in the second functional, once it is predicted to gain under 4 meV more in the first or 8 meV in the second, and that gain is counted. One that runs out of steps may have up to 50 meV left. The size correction (after Kumagai and Oba) uses a static permittivity taken as 29 to 42 by axis. In our DFT code's perturbation theory with r²SCAN a polar vibration is imaginary, at 43i cm⁻¹, so the crystal has no static permittivity of its own, and that vibration is taken as real and very soft. Of three sites it is on the one that is lowest at a charge of +2, by 0.11 and 0.44 eV in PBEsol. Its other charges were started only there, and on another site its levels may differ. Of the four sites that O has, only three were calculated.", "Aligned by the mean electrostatic potential, HSE06's valence-band top lies 0.51 eV below r²SCAN's, and its conduction-band bottom 0.14 eV above r²SCAN's, whose gap is 2.14 eV with the supercell's settings. These values leave out spin–orbit coupling, which narrows the ground state's gap by 0.24 eV. Unless it is said below, a deep level stays put while those edges move, so its depth changes by that edge's shift.", "The level (+2/+1) is shallow: no deeper state of its electron was found by a search that began in PBEsol, and a hydrogen-like model with a calculated band mass of 0.36 free-electron masses binds it by roughly 0.016 eV. The level (+1/0) is shallow: no deeper state of its electron was found by a search that began in PBEsol, and a hydrogen-like model with a calculated band mass of 0.36 free-electron masses binds it by under 0.01 eV.", "At a charge of +2, one O atom nearby moves 1.0 Å, to lie between two empty sites, and then has 2 Nb at 1.95 to 2.06 Å, while one other O atom moves 0.8 Å towards the site.", "At a charge of 0 it or the atoms near it can rearrange, but the best such structure that was found misses being stable by 0.40 eV where it comes nearest: its nearest Nb (at first 1.99 Å away) moves by under 0.05 Å on average, and its 2 nearest Bi (at first 2.24 to 2.37 Å away) move by up to 0.3 Å inwards.", "No run was made at a negative charge, since the search stops where PBEsol shows no level of the defect's own for more electrons, so such a state isn't ruled out.", "Br₂ and O₂ are taken as no richer than at 1000 K and 1 bar, and all else is at 0 K. With the Fermi level less than 1.96 eV above the valence-band top its energy is below zero, so it would form until it had pushed the Fermi level back.", "The remaining notes are on the crystal's structure and ground state.", "The crystal's relaxation began in space group Pna2_1 with 56 atoms in the primitive cell, and ended within 0.03 Å of the higher symmetry of space group Pbcn.", "The ground state's band edges weren't searched for again with spin–orbit coupling, so its gap with that may be too wide.", "Without spin–orbit coupling, a wide gap in r²SCAN of an oxide of Bi is typically within about 10% of the measured edge of absorption."]}, "run_times": {"this_property": ["Our DFT code, r²SCAN single point, 2 runs (56 atoms): 14 s (18 k-points) and 39 s (48 k-points) on 16 vCPUs (AMD EPYC).", "Our DFT code, HSE06 single point with band energies (56 atoms, 12 k-points, bands at 2 k-points): 5.7 min on 32 vCPUs (AMD EPYC).", "Our DFT code, r²SCAN single point with band energies (56 atoms, 30 k-points, bands at 4 k-points): 25 s on 16 vCPUs (AMD EPYC).", "Our DFT code, r²SCAN DFPT Γ-point phonons, permittivity and Born charges with their ground state (56 atoms, 25 k-points, further k-points of its own for the field's response): 8.0 min on 16 vCPUs (AMD EPYC).", "pydefect, finite-size charge corrections, 7 runs: 3 to 4 s each on 4 vCPUs (AMD EPYC), summing to 27 s.", "Its runs, timed or not, include those on the perfect crystal, and any on an element, but not those behind its hull of competing phases."]}}